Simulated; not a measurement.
{"material": "amorphous SiO₂/largely crystalline HfO₂ with an oxide layer of 50% V and 50% W", "family": "dipole layers between amorphous silica and largely crystalline hafnia", "design": {"dopant": "V", "codopant": "W", "share": 50}, "added_cations_1e14_per_cm2": {"V": 3.63, "W": 3.63}, "method": "Learned potentials made this structure. NEP89 quenched the two films, and PET-MAD relaxed them, and then, with every mass set to 25 u, melted the middle of the stack at 5000 K, held it at 3200 K for 4.5 ps, cooled it to 1400 K in 9 ps and then to 100 K, and relaxed it. r²SCAN at 500 eV (PAW, Γ point, dipole correction) then relaxed it for up to 12 steps, towards 0.12 eV/Å. Atoms tagged 0 stayed where the potentials put them, and those tagged 2 moved as one body. The undoped stacks' and crystalline oxides' values were calculated beforehand in the DFT code, with the same PAW files. A threshold shift is the vacuum step of a blank, which is the same stack with a layer of HfO₂, less this stack's. Each film's order is measured by the strongest Bragg peak of its outermost 12 cations, which is 1 in a perfect crystal. With only that many atoms, even a glass has a sizeable peak by chance. They are mostly atoms that are held during the melt, so either film can be less ordered nearer the layer. A cell counts only if a chain of bonds to oxygen joins the silica to the hafnia. By our own rule, a bond is within 1.25 times the sum of two covalent radii, or 3.1 Å for Ag, Cd, Hg, Tl, Pb, Bi and Po. This test wasn't applied to the blank's cells, or to those of the check against measurements.", "check_against_measurements": "This method missed its check: for six elements, differences between mean shifts were 0.32 V off, where 0.25 was allowed and predicting no change gives 0.44. That supports a large change's direction, and not its size. The other quantities are unchecked. No measured shift was compared for V. No measured shift was compared for W.", "limits": "There is no silicon channel, gate metal or fixed charge, and the layer was put at the interface by hand. The potentials have no explicit long-range electrostatics. PET-MAD's energies favour large dipoles more than r²SCAN's do, so it probably exaggerates differences between layers. The slab's free faces can set its gap. The melt's height is fixed by an assumed volume for each oxide, which the added thickness mostly repeats.", "zero_of_the_shifts": "The blank only adds HfO₂ to HfO₂, which should shift nothing, yet its vacuum step lies 0.26 ± 0.05 V from that of the stack with no layer, for an unknown cause. So the zero of these shifts is unsure by about that much, and those from the blank were mostly more negative than the measured ones. This layer's mean shift is negative from the blank and positive from the stack with no layer, so the calculation doesn't show which way it moves a threshold.", "threshold_shift_of_all_cells_V": {"mean": -0.227, "standard_error": 0.069, "cells": 107, "mean_from_the_stack_with_no_layer": 0.031}, "r2SCAN": {"vacuum_step_hafnia_less_silica_eV": -1.015, "slab_gap_eV": 2.33, "highest_filled_state_shares": {"O": 0.95, "Si": 0.0, "Hf": 0.03, "V": 0.0, "W": 0.01}, "lowest_empty_state_shares": {"O": 0.22, "Si": 0.0, "Hf": 0.02, "V": 0.75, "W": 0.01}, "threshold_shift_V": -0.367, "largest_force_left_eV_per_angstrom": 0.234, "dopants": {"V": {"effective_coordination_number": 3.64, "oxygen_bond_angstrom": 1.712, "share_of_its_oxygens_on_Si": 0.25, "share_of_its_oxygens_on_Hf": 0.44}, "W": {"effective_coordination_number": 4.05, "oxygen_bond_angstrom": 1.792, "share_of_its_oxygens_on_Si": 0.12, "share_of_its_oxygens_on_Hf": 0.65}}, "strongest_Bragg_peak_of_the_outermost": {"Hf": 1.0, "Si": 0.65}, "fewest_bonds_to_cut_to_part_the_films": 5, "Si_O_Si_bridges": 44, "oxygens_on_one_Si": 8, "O_O_bonds": 0}, "structure_from_the_learned_potentials": {"cell_angstrom": [10.5, 10.5, 31.0], "elements": "O O O O O O O O Si O Si O O O Si O Si O O Si O Si O O Si Si Si O O O Si O O O Si O Si O O O Si O O O O O O O O Si Si Si Si O Si O O O O Si O O Si O Si O Si O O O Si Si Hf O O Hf Hf O O O O Hf O O O O O Hf O Hf O O O O Hf O O Hf O Hf O Hf O O O O O O Hf O O O O Hf Hf Hf O Hf O O Hf O O O Hf O Hf O O O Hf Hf O O Hf O Hf O O O Hf O Hf O O O O O V O W O O O O O O O V O V O O W W W O O O O V O O O", "tags": "001010101101101100101000000111100101010101101000101000101111001110101011212122221212212111121121211212122211222212112122112122122122112111121211111111111111111111111111111111", "positions_angstrom": [[5.346, 7.885, 5.81], [6.791, 5.822, 6.211], [7.497, 9.038, 12.675], [0.037, 2.566, 7.026], [8.429, 7.067, 11.245], [3.437, 4.273, 8.445], [8.788, 4.45, 12.214], [1.665, 0.792, 6.058], [3.777, 7.248, 11.658], [8.154, 9.806, 10.38], [1.586, 2.216, 6.82], [7.254, 4.588, 10.219], [0.31, 9.204, 11.113], [2.336, 8.826, 7.556], [8.292, 0.789, 9.739], [1.732, 3.37, 10.325], [7.77, 0.373, 6.659], [4.191, 5.452, 6.186], [6.474, 3.273, 12.53], [1.474, 7.513, 8.033], [4.956, 7.935, 18.049], [8.383, 5.905, 6.48], [7.542, 0.557, 8.254], [5.347, 9.317, 8.006], [9.937, 8.491, 6.27], [5.214, 8.133, 9.121], [2.143, 9.734, 6.195], [7.762, 2.05, 10.676], [4.664, 7.951, 12.856], [3.997, 7.837, 10.166], [0.032, 0.294, 11.344], [5.153, 6.782, 8.206], [8.458, 3.424, 8.345], [2.864, 3.15, 12.732], [2.932, 2.97, 9.26], [4.579, 4.511, 14.159], [5.375, 6.476, 6.609], [3.694, 5.648, 11.919], [8.534, 5.994, 8.105], [2.366, 7.966, 12.036], [9.028, 3.075, 6.847], [7.852, 0.138, 14.765], [9.842, 5.126, 10.053], [8.937, 9.77, 6.36], [0.274, 6.564, 11.963], [9.098, 7.178, 5.733], [3.725, 9.862, 5.754], [1.899, 6.135, 7.253], [9.927, 0.942, 9.955], [8.52, 4.809, 9.216], [7.639, 8.485, 11.145], [2.922, 4.879, 7.014], [5.168, 9.394, 6.378], [10.449, 7.977, 7.724], [8.6, 9.854, 13.563], [0.84, 8.941, 5.491], [6.384, 8.114, 10.217], [1.392, 1.105, 11.72], [9.493, 0.372, 12.621], [2.404, 2.34, 11.431], [6.382, 10.398, 5.945], [2.355, 1.893, 8.206], [1.025, 7.766, 11.142], [3.73, 2.108, 10.413], [7.084, 1.034, 15.885], [8.192, 1.866, 6.151], [3.277, 4.651, 13.189], [2.261, 3.598, 6.222], [1.44, 7.288, 9.645], [8.988, 4.465, 5.996], [9.433, 5.792, 11.483], [7.608, 3.521, 11.42], [4.054, 2.461, 25.084], [0.202, 9.571, 16.401], [2.765, 4.214, 25.454], [1.392, 5.046, 15.872], [1.388, 4.213, 23.984], [0.266, 9.463, 23.687], [8.046, 5.956, 23.493], [8.04, 9.458, 23.493], [10.054, 2.232, 20.73], [4.051, 9.461, 25.085], [9.656, 8.736, 14.12], [5.519, 5.962, 23.686], [5.205, 7.711, 25.505], [6.881, 4.195, 21.935], [2.792, 9.461, 23.501], [4.436, 9.971, 17.408], [7.618, 6.637, 19.155], [0.465, 4.059, 20.07], [2.05, 5.238, 14.038], [8.01, 7.71, 25.445], [7.142, 0.632, 21.833], [2.041, 2.461, 19.712], [1.388, 7.714, 23.986], [6.818, 7.708, 21.87], [2.76, 0.711, 25.456], [3.212, 9.494, 21.326], [1.563, 7.89, 21.86], [4.056, 5.961, 25.082], [9.566, 8.383, 18.494], [6.64, 4.213, 23.979], [1.821, 9.558, 19.816], [10.451, 7.714, 25.509], [5.207, 4.212, 25.506], [2.762, 7.714, 25.457], [9.215, 7.457, 21.152], [1.615, 4.018, 21.818], [9.299, 9.461, 25.077], [2.796, 5.965, 23.5], [0.269, 2.464, 23.688], [5.515, 9.463, 23.689], [4.048, 4.435, 21.353], [9.301, 2.462, 25.077], [5.855, 0.826, 20.214], [0.712, 0.764, 19.972], [5.202, 0.712, 25.508], [3.168, 2.426, 21.461], [8.009, 0.714, 25.442], [10.449, 0.712, 25.506], [0.418, 7.98, 20.108], [4.734, 2.531, 20.073], [8.012, 4.215, 25.454], [4.013, 7.713, 21.273], [6.632, 0.713, 23.976], [8.043, 2.47, 23.494], [8.159, 9.221, 21.459], [0.272, 5.964, 23.693], [10.454, 4.211, 25.508], [4.119, 3.715, 17.981], [1.386, 0.713, 23.984], [9.301, 5.96, 25.08], [9.892, 9.908, 20.686], [3.22, 1.138, 17.503], [6.635, 7.713, 23.976], [3.614, 5.844, 19.351], [2.803, 6.144, 21.352], [9.178, 4.569, 20.968], [1.762, 0.799, 21.78], [2.794, 2.459, 23.502], [7.697, 5.95, 21.185], [5.516, 2.463, 23.688], [8.184, 2.72, 21.329], [7.445, 8.18, 16.697], [2.49, 3.183, 16.008], [0.981, 5.966, 20.344], [6.18, 4.907, 19.677], [1.997, 9.087, 14.391], [4.686, 4.348, 19.649], [10.274, 3.727, 15.753], [3.282, 7.184, 17.811], [4.368, 0.683, 21.724], [7.201, 4.516, 14.867], [7.305, 2.104, 19.727], [7.181, 9.538, 19.601], [6.089, 2.067, 15.112], [1.666, 7.336, 18.553], [4.651, 9.727, 15.186], [2.739, 2.789, 17.606], [2.91, 8.73, 16.88], [0.482, 8.521, 15.269], [1.178, 4.004, 17.945], [9.209, 3.899, 18.467], [9.759, 2.819, 17.227], [3.699, 9.315, 13.767], [7.803, 8.211, 18.371], [8.287, 1.936, 16.602], [3.159, 5.939, 16.551], [3.761, 0.208, 12.793], [6.261, 0.32, 17.071], [6.092, 3.607, 14.225], [4.448, 10.106, 19.421], [0.202, 1.473, 17.99], [0.521, 6.87, 15.857]]}, "structure_after_r2SCAN": {"cell_angstrom": [10.5, 10.5, 31.0], "elements": "O O O O O O O O Si O Si O O O Si O Si O O Si O Si O O Si Si Si O O O Si O O O Si O Si O O O Si O O O O O O O O Si Si Si Si O Si O O O O Si O O Si O Si O Si O O O Si Si Hf O O Hf Hf O O O O Hf O O O O O Hf O Hf O O O O Hf O O Hf O Hf O Hf O O O O O O Hf O O O O Hf Hf Hf O Hf O O Hf O O O Hf O Hf O O O Hf Hf O O Hf O Hf O O O Hf O Hf O O O O O V O W O O O O O O O V O V O O W W W O O O O V O O O", "tags": "001010101101101100101000000111100101010101101000101000101111001110101011212122221212212111121121211212122211222212112122112122122122112111121211111111111111111111111111111111", "positions_angstrom": [[5.346, 7.885, 5.81], [6.791, 5.822, 6.211], [7.591, 9.074, 12.679], [0.037, 2.566, 7.026], [8.419, 7.057, 11.251], [3.437, 4.273, 8.445], [8.838, 4.434, 12.188], [1.665, 0.792, 6.058], [3.804, 7.359, 11.68], [8.179, 9.797, 10.357], [1.586, 2.216, 6.82], [7.264, 4.579, 10.224], [0.351, 9.232, 11.086], [2.336, 8.826, 7.556], [8.32, 0.781, 9.726], [1.75, 3.381, 10.335], [7.77, 0.373, 6.659], [4.191, 5.452, 6.186], [6.528, 3.275, 12.533], [1.474, 7.513, 8.033], [5.353, 8.189, 17.887], [8.383, 5.905, 6.48], [7.542, 0.557, 8.254], [5.347, 9.317, 8.006], [9.937, 8.491, 6.27], [5.214, 8.133, 9.121], [2.143, 9.734, 6.195], [7.803, 2.042, 10.669], [4.693, 8.133, 12.844], [3.996, 7.944, 10.175], [0.095, 0.328, 11.297], [5.153, 6.782, 8.206], [8.458, 3.424, 8.345], [2.946, 3.243, 12.704], [2.932, 2.97, 9.26], [4.7, 4.602, 14.118], [5.375, 6.476, 6.609], [3.835, 5.752, 11.906], [8.534, 5.994, 8.105], [2.356, 7.965, 12.047], [9.028, 3.075, 6.847], [7.993, 0.26, 14.71], [9.85, 5.138, 10.036], [8.937, 9.77, 6.36], [0.271, 6.589, 11.948], [9.098, 7.178, 5.733], [3.725, 9.862, 5.754], [1.899, 6.135, 7.253], [9.959, 0.936, 9.902], [8.52, 4.809, 9.216], [7.659, 8.492, 11.145], [2.922, 4.879, 7.014], [5.168, 9.394, 6.378], [10.449, 7.977, 7.724], [8.705, 9.929, 13.523], [0.84, 8.941, 5.491], [6.398, 8.115, 10.216], [1.449, 1.136, 11.703], [9.542, 0.45, 12.549], [2.467, 2.378, 11.444], [6.382, 10.398, 5.945], [2.355, 1.893, 8.206], [1.042, 7.778, 11.132], [3.764, 2.136, 10.4], [7.363, 1.211, 15.86], [8.192, 1.866, 6.151], [3.396, 4.74, 13.151], [2.261, 3.598, 6.222], [1.456, 7.289, 9.639], [8.988, 4.465, 5.996], [9.449, 5.799, 11.472], [7.653, 3.51, 11.412], [4.777, 2.778, 24.983], [0.398, 9.773, 16.365], [3.488, 4.531, 25.353], [1.679, 5.288, 15.874], [2.112, 4.53, 23.883], [0.989, 9.78, 23.586], [8.769, 6.273, 23.392], [8.764, 9.775, 23.392], [10.681, 2.519, 20.643], [4.774, 9.778, 24.983], [9.822, 8.878, 14.092], [6.242, 6.279, 23.585], [5.928, 8.028, 25.404], [7.528, 4.543, 21.772], [3.515, 9.778, 23.4], [4.772, 10.179, 17.37], [7.938, 6.848, 19.3], [1.13, 4.362, 20.026], [2.195, 5.38, 13.991], [8.733, 8.027, 25.344], [7.811, 0.949, 21.722], [2.627, 2.772, 19.599], [2.111, 8.031, 23.885], [7.512, 8.059, 21.804], [3.483, 1.028, 25.354], [3.861, 9.769, 21.2], [2.281, 8.232, 21.752], [4.779, 6.278, 24.981], [10.057, 8.387, 18.49], [7.363, 4.53, 23.878], [2.437, 9.822, 19.674], [11.174, 8.031, 25.408], [5.93, 4.529, 25.405], [3.485, 8.031, 25.356], [9.922, 7.788, 21.166], [2.313, 4.281, 21.73], [10.022, 9.778, 24.976], [3.519, 6.282, 23.399], [0.992, 2.78, 23.587], [6.238, 9.78, 23.588], [4.741, 4.675, 21.1], [10.024, 2.779, 24.976], [6.464, 1.061, 20.076], [1.35, 1.057, 19.86], [5.925, 1.029, 25.407], [3.842, 2.725, 21.329], [8.732, 1.031, 25.34], [11.172, 1.029, 25.404], [1.081, 8.25, 20.041], [5.282, 2.7, 19.804], [8.735, 4.531, 25.353], [4.707, 7.996, 21.128], [7.355, 1.03, 23.875], [8.766, 2.787, 23.392], [8.824, 9.563, 21.367], [0.995, 6.281, 23.592], [11.177, 4.528, 25.406], [4.477, 3.888, 17.684], [2.109, 1.03, 23.883], [10.024, 6.277, 24.978], [10.518, 10.194, 20.498], [3.52, 1.324, 17.459], [7.358, 8.03, 23.874], [4.193, 6.091, 19.141], [3.564, 6.394, 21.218], [9.856, 4.872, 20.86], [2.426, 1.088, 21.648], [3.517, 2.776, 23.401], [8.468, 6.295, 21.238], [6.24, 2.78, 23.587], [8.802, 3.014, 21.189], [7.914, 8.298, 16.726], [2.681, 3.332, 15.895], [1.681, 6.259, 20.358], [6.706, 4.781, 18.916], [2.192, 9.356, 14.346], [5.213, 4.472, 19.26], [10.554, 3.982, 15.735], [3.722, 7.35, 17.644], [5.049, 0.982, 21.631], [7.345, 4.752, 14.694], [7.922, 2.34, 19.614], [7.774, 9.785, 19.52], [6.345, 2.276, 15.172], [2.117, 7.501, 18.407], [4.934, 10.067, 15.097], [3.042, 2.983, 17.478], [3.29, 8.931, 16.765], [0.681, 8.739, 15.214], [1.652, 4.378, 17.912], [9.55, 4.126, 18.36], [10.05, 3.01, 17.156], [3.899, 9.583, 13.761], [8.293, 8.348, 18.391], [8.63, 2.057, 16.514], [3.537, 6.15, 16.337], [3.896, 0.414, 12.7], [6.607, 0.506, 17.088], [6.234, 3.755, 14.208], [4.989, 10.342, 19.369], [0.682, 1.806, 17.916], [0.798, 7.111, 15.812]]}, "notes_on_the_results": {"note": "This is one small cell. Its step scatters from cell to cell by 0.6 to 1.2 V, depending on the layer, so only the mean of many is a prediction. A state's shares are as the DFT code divides it among the atoms, and another division would give other shares. In 26 of the 107 cells in the mean, cutting 3 bonds or fewer would part the two films. The other 81 have a mean shift of −0.27 ± 0.08 V."}, "run_times": ["melt and quench of 2 cells with the learned potential PET-MAD, 64 runs (174 atoms): 2,150 to 5,982 s each on 4 vCPUs (AMD EPYC, Intel Xeon).", "r²SCAN relaxation, 128 runs (174 atoms): 134 to 1,128 s each on 16 vCPUs (AMD EPYC, Intel Xeon).", "HSE06 single point (174 atoms): 727 s on 16 vCPUs (AMD EPYC)."]}